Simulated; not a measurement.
{"formula": "Mg6PtAu12", "space_group": "R-3", "property": "relaxed structure and formation energy", "method": {"name": "r²SCAN", "program": "dft", "known_error": "On alloys and other crystals with few anions or none in our tests, it missed measured formation enthalpies by 0.05 eV per atom and volumes by 1.5% on average. Its competing phases and elements may have used any of our builds. Put on one zero, their energies agreed within 0.13 meV per atom in nine of ten, but about one magnetic run in fifty ended in another state."}, "notes": ["A learned potential took the relaxation's first steps, and DFT finished it. No distortion of lower symmetry was looked for, except any that an order of spins or orbitals brings, so the crystal may be unstable against one.", "The values with spin–orbit coupling rest on a further run, with no atom moved. All the others leave it out.", "The hull is built from a list of measured and predicted phases of these elements, in the same method. Most of those were relaxed by a learned potential and then loosely by DFT, which in a few left the potential's cell as it was.", "In our tests the cohesive energies of 22 transition metals missed by 0.4 eV per atom on average, and a compound carries its elements' errors in proportion.", "The states at the Fermi level are averaged over about 0.1 eV.", "A label such as Au1 counts that element's sites, in the structure's order.", "The formation energy is relative to hcp Mg, fcc Pt and fcc Au.", "Our list of phases has no other structure of this formula, so none was compared."], "values": {"formation_energy_eV_per_atom": -0.434, "energy_above_hull_meV_per_atom": 60, "cohesive_energy_eV_per_atom": 3.43, "band_gap_eV": 0.0, "states_at_fermi_level_per_eV_per_atom": 0.27, "unenhanced_sommerfeld_coefficient_mJ_per_K2_per_mol_of_atoms": 0.64, "density_g_per_cm3": 13.28, "volume_Å3_per_atom": 17.8, "magnetic_order": "none", "formation_energy_with_spin_orbit_eV_per_atom": -0.433, "band_gap_with_spin_orbit_eV": 0.0, "states_at_fermi_level_with_spin_orbit_per_eV_per_atom": 0.29, "dimensions_of_bonding": 3, "is_polar": false, "nearest_neighbours_Å": {"Pt–Au": 2.76, "Mg–Au": 2.77}, "neighbours": {"Mg": "9 Au at 2.77 to 3.07 Å, 1 Pt at 2.84 Å and 2 Mg at 2.98 Å [distorted icosahedron]", "Pt": "6 Au at 2.76 Å and 6 Mg at 2.84 Å [icosahedron]", "Au1": "1 Pt at 2.76 Å, 5 Mg at 2.77 to 3.07 Å and 6 Au at 2.78 to 3.35 Å", "Au2": "4 Mg (1 at 2.77, 1 at 2.81 and 2 at 2.83 Å) and 8 Au at 2.78 to 3.35 Å"}, "lowest_mixture_of_other_formulas": [{"formula": "MgAu3", "space_group": "Cmcm", "share_of_atoms": 0.632, "formation_energy_eV_per_atom": -0.408, "structure_is_from": "the Materials Project"}, {"formula": "Mg2Au3", "space_group": "I4/mmm", "share_of_atoms": 0.263, "formation_energy_eV_per_atom": -0.533, "structure_is_from": "Alexandria"}, {"formula": "MgPt", "space_group": "P4/mmm", "share_of_atoms": 0.105, "formation_energy_eV_per_atom": -0.912, "structure_is_by_analogy": true}], "energy_above_that_mixture_meV_per_atom": 60}, "structure": {"cell": {"a": 9.95, "c": 11.833}, "sites": [["Mg", "18f", 0.0237, 0.4289, 0.7108], ["Pt", "3a", 0, 0, 0], ["Au", "18f", 0.0328, 0.1848, 0.8158], ["Au", "18f", 0.0534, 0.8438, 0.41]], "relaxed_in": "r²SCAN", "before_relaxation": {"source": "a calculated one from the Alexandria database", "space_group": "R-3", "cell": {"a": 10.031, "c": 11.972}, "sites": [["Mg", "18f", 0.0237, 0.429, 0.7105], ["Pt", "3a", 0, 0, 0], ["Au", "18f", 0.0325, 0.1851, 0.816], ["Au", "18f", 0.0544, 0.8443, 0.41]]}}, "notes_on_the_results": {"notes": ["No lower state came from starting with parallel spins."]}, "run_times": {"relaxation_and_ground_state": ["The learned potential PET-MAD, first guess at the structure, which DFT may not use (19 atoms): 15 s on 4 vCPUs (AMD EPYC).", "r²SCAN single point, 2 runs (19 atoms): 23 s (108 k-points, light settings) and 37 s (32 k-points, spin-polarised) on 4 vCPUs (Intel Xeon).", "r²SCAN single point, 3 runs (19 atoms): from 17 s (108 k-points, spin-polarised, light settings) to 26 s (250 k-points) on 16 vCPUs (Intel Xeon), summing to 61 s.", "r²SCAN relaxation (19 atoms, 128 k-points, 5 steps): 23 s on 16 vCPUs (Intel Xeon).", "r²SCAN single point with band energies (19 atoms, 128 k-points, bands at 112 k-points): 37 s on 16 vCPUs (Intel Xeon).", "r²SCAN single point with density of states (19 atoms, 54 k-points, 432-point k-mesh for the density of states): 29 s on 16 vCPUs (Intel Xeon).", "r²SCAN+SOC single point with density of states (19 atoms, 54 k-points, 432-point k-mesh for the density of states): 89 s on 16 vCPUs (Intel Xeon).", "Together these used 69 vCPU-minutes."]}}